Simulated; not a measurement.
{"formula": "BaGd2ZnO5", "space_group": "Pnma", "property": "formation and cohesive energy", "units": {"formation energy": "eV per atom", "cohesive energy": "eV per atom"}, "notes": ["The measured volume is a single paper's, mostly at room temperature, and other papers' can differ from it by 1 or 2%.", "These energies are for 0 K, without zero-point motion, and without spin–orbit coupling unless their method names it.", "The starting structure is a measured one from the Crystallography Open Database, with 36 atoms in the primitive cell.", "Each ground state has the lowest of a few collinear magnetic orders, which needn't be the real crystal's.", "A method without structure_from relaxed the crystal itself. Its time sums all of its runs on this crystal, with any search of magnetic orders. A method with structure_from starts from that ground state, whose runs its time leaves out, and so does one with relaxed_again_from, which then relaxes the crystal by its own method. Runs on elements and free atoms, which many crystals share, are mostly left out too. Machines differ, so like runs' times can differ severalfold. K-points are counted before symmetry."], "calculated": {"the local density approximation": [{"method": "LDA", "program": "dft", "notes": ["Its PAW files were made for PBE, and in tests two programs' LDA formation energies typically differed by 0.01 eV per atom, and by 0.02 in oxides."], "values": {"formation energy": -3.176}, "volume_above_measured_percent": -5.8, "magnetic_order": "ferrimagnetic", "vCPU_hours": 3.9, "longest_run": "LDA single point (36 atoms, 80 k-points, spin-polarised): 2.1 min on 16 vCPUs (Intel Xeon)", "notes_on_the_results": {"notes": ["Its formation energy is from bcc Ba (space group Im-3m), hcp Gd (space group P6_3/mmc, antiferromagnetic in LDA, unlike the real metal), hcp Zn (space group P6_3/mmc) and O₂ molecules."]}}], "GGAs": [{"method": "BLYP", "program": "dft", "values": {"formation energy": -2.915}, "volume_above_measured_percent": 5.8, "magnetic_order": "ferrimagnetic", "vCPU_hours": 4.0, "longest_run": "BLYP single point with band energies (36 atoms, 105 k-points, bands at 58 k-points, spin-polarised): 70 s on 16 vCPUs (AMD EPYC)", "notes_on_the_results": {"notes": ["Its formation energy is from bcc Ba (space group Im-3m), hcp Gd (space group P6_3/mmc, antiferromagnetic in BLYP, unlike the real metal), hcp Zn (space group P6_3/mmc) and O₂ molecules."]}}, {"method": "PBE", "program": "dft", "values": {"formation energy": -2.807}, "volume_above_measured_percent": 1.8, "magnetic_order": "ferrimagnetic", "vCPU_hours": 4.0, "longest_run": "PBE single point with band energies (36 atoms, 105 k-points, bands at 12 k-points, spin-polarised): 75 s on 16 vCPUs (Intel Xeon)", "notes_on_the_results": {"notes": ["Its formation energy is from bcc Ba (space group Im-3m), hcp Gd (space group P6_3/mmc, antiferromagnetic in PBE, unlike the real metal), hcp Zn (space group P6_3/mmc) and O₂ molecules."]}}, {"method": "PBEsol", "program": "dft", "values": {"formation energy": -2.913}, "volume_above_measured_percent": -2.7, "magnetic_order": "ferrimagnetic", "vCPU_hours": 4.1, "longest_run": "PBEsol single point (36 atoms, 80 k-points, spin-polarised): 1.8 min on 16 vCPUs (Intel Xeon)", "notes_on_the_results": {"notes": ["Its formation energy is from bcc Ba (space group Im-3m), hcp Gd (space group P6_3/mmc, antiferromagnetic in PBEsol, unlike the real metal), hcp Zn (space group P6_3/mmc) and O₂ molecules."]}}, {"method": "revPBE", "program": "dft", "values": {"formation energy": -2.652}, "volume_above_measured_percent": 4.2, "magnetic_order": "ferrimagnetic", "vCPU_hours": 3.6, "longest_run": "revPBE single point with band energies (36 atoms, 105 k-points, bands at 6 k-points, spin-polarised): 86 s on 16 vCPUs (Intel Xeon)"}, {"method": "RPBE", "program": "dft", "values": {"formation energy": -2.633}, "volume_above_measured_percent": 5.1, "magnetic_order": "ferrimagnetic", "vCPU_hours": 4.5, "longest_run": "RPBE single point with band energies (36 atoms, 105 k-points, bands at 58 k-points, spin-polarised): 2.5 min on 16 vCPUs (Intel Xeon)"}], "GGAs with dispersion forces": [{"method": "PBE+D3", "program": "dft", "values": {"formation energy": -2.905}, "volume_above_measured_percent": -0.7, "magnetic_order": "ferrimagnetic", "vCPU_hours": 4.1, "longest_run": "PBE+D3 relaxation (36 atoms, 16 k-points, spin-polarised, 5 steps): 84 s on 16 vCPUs (Intel Xeon)", "notes_on_the_results": {"notes": ["Its formation energy is from bcc Ba (space group Im-3m), hcp Gd (space group P6_3/mmc, antiferromagnetic in PBE+D3, unlike the real metal), hcp Zn (space group P6_3/mmc) and O₂ molecules."]}}, {"method": "revPBE+D3", "program": "dft", "values": {"formation energy": -2.835}, "volume_above_measured_percent": -0.6, "magnetic_order": "ferrimagnetic", "vCPU_hours": 3.6, "longest_run": "revPBE+D3 single point with band energies (36 atoms, 80 k-points, bands at 58 k-points, spin-polarised): 72 s on 16 vCPUs (AMD EPYC)", "notes_on_the_results": {"notes": ["Its formation energy is from bcc Ba (space group Im-3m), hcp Gd (space group P6_3/mmc, antiferromagnetic in revPBE+D3, unlike the real metal), hcp Zn (space group P6_3/mmc) and O₂ molecules."]}}], "meta-GGAs": [{"method": "r²SCAN", "program": "dft", "values": {"formation energy": -3.087, "cohesive energy": 5.95}, "volume_above_measured_percent": -0.5, "magnetic_order": "antiferromagnetic, undecided", "vCPU_hours": 6.9, "longest_run": "r²SCAN single point with band energies (36 atoms, 80 k-points, bands at 58 k-points, spin-polarised): 3.2 min on 16 vCPUs (Intel Xeon)"}, {"method": "r²SCAN+D3", "program": "dft", "values": {"formation energy": -3.138}, "volume_above_measured_percent": -1.6, "magnetic_order": "antiferromagnetic, undecided", "vCPU_hours": 6.3, "longest_run": "r²SCAN+D3 single point with band energies (36 atoms, 80 k-points, bands at 58 k-points, spin-polarised): 2.0 min on 16 vCPUs (AMD EPYC)"}, {"method": "r²SCAN+D4", "program": "dft", "values": {"formation energy": -3.14}, "volume_above_measured_percent": -1.3, "magnetic_order": "antiferromagnetic, undecided", "vCPU_hours": 6.5, "longest_run": "r²SCAN+D4 single point with band energies (36 atoms, 80 k-points, bands at 15 k-points, spin-polarised): 2.3 min on 16 vCPUs (Intel Xeon)"}, {"method": "r²SCAN+rVV10", "program": "dft", "values": {"formation energy": -3.157, "cohesive energy": 6.13}, "volume_above_measured_percent": -1.7, "magnetic_order": "antiferromagnetic, undecided", "vCPU_hours": 6.3, "longest_run": "r²SCAN+rVV10 single point with band energies (36 atoms, 80 k-points, bands at 58 k-points, spin-polarised): 2.0 min on 16 vCPUs (AMD EPYC)"}], "hybrid functionals": [{"method": "B3LYP", "program": "dft", "values": {"formation energy": -3.061}, "volume_above_measured_percent": 3.0, "magnetic_order": "antiferromagnetic, undecided", "vCPU_hours": 17, "longest_run": "B3LYP relaxation (36 atoms, 8 k-points, spin-polarised, 6 steps): 13 min on 16 vCPUs (Intel Xeon)"}, {"method": "HSE06", "program": "dft", "values": {"formation energy": -2.901}, "volume_above_measured_percent": -0.4, "magnetic_order": "antiferromagnetic, undecided", "vCPU_hours": 15, "longest_run": "HSE06 single point (36 atoms, 8 k-points, spin-polarised): 9.2 min on 16 vCPUs (AMD EPYC)"}, {"method": "HSE06+D3", "program": "dft", "values": {"formation energy": -3.032}, "volume_above_measured_percent": -3.6, "magnetic_order": "antiferromagnetic, undecided", "vCPU_hours": 19, "longest_run": "HSE06+D3 single point (36 atoms, 8 k-points, spin-polarised): 25 min on 16 vCPUs (Intel Xeon)"}, {"method": "HSEsol", "program": "dft", "values": {"formation energy": -3.007}, "volume_above_measured_percent": -3.3, "magnetic_order": "antiferromagnetic, undecided", "vCPU_hours": 34, "longest_run": "HSEsol relaxation (36 atoms, 8 k-points, spin-polarised, 7 steps): 27 min on 16 vCPUs (AMD EPYC)"}, {"method": "PBE0", "program": "dft", "values": {"formation energy": -2.924}, "volume_above_measured_percent": -0.3, "magnetic_order": "antiferromagnetic, undecided", "vCPU_hours": 14, "longest_run": "PBE0 single point (36 atoms, 8 k-points, spin-polarised): 4.6 min on 16 vCPUs (AMD EPYC)"}, {"method": "r²SCAN0", "program": "dft", "values": {"formation energy": -3.107}, "volume_above_measured_percent": -1.4, "magnetic_order": "antiferromagnetic, undecided", "vCPU_hours": 14, "longest_run": "r²SCAN0 single point (36 atoms, 8 k-points, spin-polarised): 7.8 min on 16 vCPUs (AMD EPYC)", "notes_on_the_results": {"notes": ["Its formation energy is from bcc Ba (space group Im-3m), hcp Gd (space group P6_3/mmc, antiferromagnetic in the lowest state that our search found in r²SCAN0, unlike the real metal), hcp Zn (space group P6_3/mmc) and O₂ molecules."]}}, {"method": "r²SCANh", "program": "dft", "values": {"formation energy": -3.095}, "volume_above_measured_percent": -0.8, "magnetic_order": "antiferromagnetic, undecided", "vCPU_hours": 13, "longest_run": "r²SCANh single point (36 atoms, 8 k-points, spin-polarised): 4.5 min on 16 vCPUs (AMD EPYC)"}]}}